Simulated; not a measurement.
{"formula": "ScPd6Au2", "space_group": "P4_2/mnm", "property": "optical response and colour of a metal", "method": {"name": "r²SCAN", "program": "dft", "known_error": "In our tests on 21 metals, its reflectance near 633 nm missed the measured one by 4 percentage points in the median, but by 19 to 28 in copper, TiN and AuAl₂, and in an earlier test by 38 in VN."}, "notes": ["The spectrum is that of independent particles, without local fields or spin–orbit coupling. The free electrons' damping isn't calculated, but taken as 0.1 eV. The transitions between bands are smeared by 0.1 eV, and their lifetimes, which would smooth peaks and dips, are left out.", "A reflectance is a flat surface's at normal incidence, and the colour is that of its mirror reflection in daylight. They and ε are means over polarisations. The film is free-standing and has that mean ε, and the sunlight is AM1.5G. The sphere is far smaller than the wavelength, and a value for a range is a mean over photon energy. The dip is the lowest clear local minimum from 390 to 750 nm, and its place is only rough.", "r²SCAN puts the filled d bands of Au too high, so any transitions from them begin too low, in a true metal by some tenths of an eV.", "The lowest plasmon is taken as the first energy at which ε₁ rises through zero with an ε₂ under 2, or under 5 if that zero is sharp."], "values": {"unscreened_plasma_energy_of_free_electrons_eV": 4.33, "least_unscreened_plasma_energy_over_polarisations_eV": 3.72, "polarisation_of_plasmon_and_onset": "across c", "lowest_plasmon_eV": null, "interband_onset_eV": null, "reflectance_percent": {"450 nm": 51, "550 nm": 53, "633 nm": 56, "650 nm": 56}, "permittivity_at_633_nm": {"ε1": -2.5, "ε2": 20}, "dip_in_reflectance": {"wavelength_nm": 430, "reflectance_percent": 50}, "interband_ε2": {"0.5 eV": 64, "0.75 eV": 38, "1 eV": 32, "1.25 eV": 25, "1.5 eV": 23, "2 eV": 20, "3 eV": 16, "5 eV": 5.6}, "plasmonic_quality_−ε1/ε2_at_633_nm": 0.12, "colour_CIELAB": {"L*": 78, "a*": 2, "b*": 3, "C*": 3}, "sunlight_absorbed_by_an_opaque_piece_percent": 39, "daylight_through_a_10_nm_film_percent": 25, "width_of_hyperbolic_range_eV": 0.0, "absorption_of_a_small_sphere_in_water_um2_per_um3": {"400 to 700 nm": 15, "700 to 1350 nm": 5.6}, "mean_interband_ε2_from_800_to_2500_nm": 33}, "structure": {"cell": {"a": 8.371, "c": 4.059}, "sites": [["Sc", "2a", 0, 0, 0], ["Pd", "4f", 0.3377, 0.3377, 0], ["Pd", "8i", 0.0039, 0.3321, 0], ["Au", "4g", 0.3282, 0.6718, 0]], "relaxed_in": "r²SCAN", "starting_structure": "a calculated one from the Alexandria database"}, "ground_state": {"method": "r²SCAN", "program": "dft", "energy_above_hull_meV_per_atom": 0, "magnetic_order": "none"}, "notes_on_the_results": {"notes": ["The free electrons' plasma energy is 4.33 eV (4.6 across c and 3.7 along c). The plasmon is given for light polarised across c, where the crystal conducts best. That polarisation's ε₁ first rises through zero at 2.35 eV, but with an ε₂ of 16 that is too damped to count as a plasmon. That polarisation has no plasmon up to 24 eV.", "For light polarised across c, the ε₂ of the transitions between bands is already over 1 at 0.3 eV, the lowest energy that is looked at, so no onset is given.", "At 633 nm, depending on the polarisation, it reflects 55% across c and 58% along c, a contrast of 3 points.", "The absorption of a small sphere of it in water has no strong, clear peak between 0.5 and 5 eV, but rises to 92 μm² per μm³ by 5 eV. The sphere's plasmon needs ε₁ near −3.5 and a small ε₂.", "From 2.79 eV to 3.08 eV, ε₁ is negative for one polarisation and positive for another, and that is the widest of several such stretches. But to count as hyperbolic it has to be larger in size than ε₂ in both, and no such range is 0.05 eV wide. Within that stretch it comes nearest at 2.96 eV, where ε is 1.0 + 16i across c and −3.1 + 14i along c."]}, "run_times": {"this_property": ["r²SCAN single point with independent-particle optics (18 atoms, 216 k-points, 315 bands, k·p interpolation between the k-points): 8.4 min on 4 vCPUs (Intel Xeon)."]}}